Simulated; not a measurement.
{"formula": "KMgPO4·H2O", "space_group": "Pmn2_1", "property": "phonon spectrum", "method": {"name": "harmonic phonons by finite displacements in r²SCAN", "program": "Our DFT code for the forces and phonopy 4.13 for the interpolation, with our own scripts for the force constants and sums", "known_error": "In our tests of r²SCAN, 11 of 136 crystals with a measured structure had an imaginary mode, and in 7 crystals whose lowest mode was at 20i to 73i cm⁻¹, VASP's lay within 9 cm⁻¹ of it."}, "notes": ["The force constants are from frozen waves at 8 distinct wavevectors, on a superlattice that is at least 9 Å across.", "The LO–TO splitting is from Born charges and ε∞ found by perturbation theory in our DFT code with r²SCAN.", "The optical frequencies at Γ are without the shift of the longitudinal modes.", "The zone's boundary is listed only where a wave doubles the cell.", "The dispersion's lines are in the reciprocal axes of the conventional cell, and run from Γ up to the wave that doubles the primitive cell. A point with * is interpolated, which is least sure for the lowest branches, and can make a real mode imaginary. At ζ = 0 the longitudinal modes have their shift for that direction. On a superlattice under 10 Å across, a low mode with * can be off by half or more, as one was in our test of HfVGe.", "A negative frequency is an imaginary one.", "Wavevectors q are in the reciprocal axes of the conventional cell.", "The remaining notes are on the crystal's structure and ground state.", "The gap in r²SCAN is typically 20 to 30% too narrow, by our tests."], "caution": "Some of these results are doubtful; see the notes after them.", "structure": {"cell": {"a": 5.575, "b": 8.227, "c": 4.753}, "sites": [["K", "2a", 0, 0.0414, 0], ["Mg", "2a", 0, 0.4831, 0.1261], ["H", "4b", 0.1394, 0.3017, 0.5499], ["P", "2a", 0, 0.7105, 0.5575], ["O", "2a", 0, 0.2887, 0.4278], ["O", "2a", 0, 0.6798, 0.8748], ["O", "2a", 0, 0.8915, 0.4952], ["O", "4b", 0.2204, 0.6239, 0.4174]], "relaxed_in": "r²SCAN", "starting_structure": "a measured one from the Crystallography Open Database"}, "values": {"has_imaginary_modes": true, "most_imaginary_frequency_cm-1": -152, "most_imaginary_at": "q = (0, 1/2, 1/2)", "highest_frequency_cm-1": 3601, "optical_frequencies_at_gamma_cm-1": [84, 101, 103, 110, 118, 119, 140, 141, 162, 170, 174, 177, 187, 197, 199, 224, 228, 241, 248, 255, 266, 282, 284, 321, 343, 346, 353, 356, 423, 445, 445, 462, 469, 553, 564, 565, 567, 623, 642, 828, 830, 850, 850, 929, 933, 935, 969, 1036, 1047, 1102, 1152, 1567, 1576, 3543, 3548, 3575, 3577], "highest_longitudinal_frequency_at_gamma_cm-1": 3601, "frequencies_at_zone_boundary_cm-1": {"q = (0, 1/2, 1/2)": [-152, -152, 82, 82, 104, 104, 128, 128, 161, 161, 163, 163, 190, 190, 192, 192, 215, 215, 229, 229, 238, 238, 255, 255, 287, 287, 334, 334, 349, 349, 369, 369, 450, 450, 482, 482, 557, 557, 568, 568, 640, 640, 837, 837, 851, 851, 936, 936, 952, 952, 1084, 1084, 1128, 1128, 1587, 1587, 3550, 3550, 3578, 3578], "q = (0, 0, 1/2)": [-152, -152, 97, 97, 104, 104, 127, 127, 146, 146, 164, 164, 189, 189, 190, 190, 214, 214, 229, 229, 234, 234, 256, 256, 287, 287, 336, 336, 349, 349, 376, 376, 450, 450, 480, 480, 557, 557, 568, 568, 641, 641, 831, 831, 851, 851, 936, 936, 952, 952, 1089, 1089, 1124, 1124, 1588, 1588, 3551, 3551, 3578, 3578], "q = (1/2, 0, 0)": [-72, -72, 89, 89, 110, 110, 120, 120, 124, 124, 175, 175, 193, 193, 201, 201, 219, 219, 239, 239, 251, 251, 286, 286, 305, 305, 330, 330, 342, 342, 382, 382, 442, 442, 467, 467, 553, 553, 573, 573, 638, 638, 830, 830, 853, 853, 932, 932, 1004, 1004, 1052, 1052, 1119, 1119, 1554, 1554, 3543, 3543, 3596, 3596], "q = (1/2, 1/2, 0)": [-68, -68, 88, 88, 110, 110, 119, 119, 136, 136, 169, 169, 191, 191, 202, 202, 221, 221, 238, 238, 250, 250, 284, 284, 306, 306, 331, 331, 333, 333, 383, 383, 444, 444, 469, 469, 553, 553, 572, 572, 639, 639, 838, 838, 853, 853, 933, 933, 995, 995, 1050, 1050, 1125, 1125, 1554, 1554, 3543, 3543, 3595, 3595], "q = (0, 1/2, 0)": [28, 52, 72, 77, 84, 91, 109, 130, 136, 142, 154, 155, 168, 175, 182, 182, 186, 208, 224, 235, 241, 248, 256, 266, 282, 283, 321, 342, 346, 351, 357, 445, 445, 450, 463, 470, 553, 566, 566, 586, 623, 645, 839, 849, 850, 850, 929, 936, 946, 969, 1036, 1052, 1153, 1164, 1568, 1575, 3545, 3547, 3575, 3577], "q = (1/2, 0, 1/2)": [79, 79, 105, 105, 134, 134, 142, 142, 160, 160, 173, 173, 175, 175, 201, 201, 212, 212, 217, 217, 242, 242, 270, 270, 288, 288, 317, 317, 356, 356, 410, 410, 459, 459, 492, 492, 552, 552, 570, 570, 637, 637, 829, 829, 853, 853, 927, 927, 976, 976, 1073, 1073, 1121, 1121, 1550, 1550, 3547, 3547, 3581, 3581], "q = (1/2, 1/2, 1/2)": [84, 84, 106, 106, 130, 130, 141, 141, 170, 170, 176, 176, 189, 189, 196, 196, 203, 203, 215, 215, 243, 243, 268, 268, 286, 286, 315, 315, 361, 361, 408, 408, 461, 461, 485, 485, 552, 552, 569, 569, 638, 638, 834, 834, 853, 853, 927, 927, 976, 976, 1073, 1073, 1120, 1120, 1550, 1550, 3547, 3547, 3581, 3581]}, "dispersion_cm-1": {"(ζ, 0, 0)": {"ζ = 0": [0, 0, 0, 84, 101, 103, 118, 119, 140, 141, 160, 162, 170, 174, 179, 187, 197, 199, 224, 228, 241, 255, 261, 266, 284, 297, 321, 346, 353, 356, 395, 423, 445, 448, 462, 469, 553, 564, 567, 577, 623, 642, 828, 830, 850, 850, 933, 935, 969, 1023, 1036, 1047, 1102, 1152, 1567, 1576, 3543, 3548, 3577, 3601], "ζ = 1/4*": [-72, 38, 68, 88, 93, 110, 115, 122, 128, 147, 151, 173, 178, 185, 187, 202, 209, 210, 231, 234, 245, 257, 258, 283, 293, 295, 321, 345, 347, 355, 385, 404, 444, 447, 464, 468, 553, 557, 571, 575, 629, 641, 829, 830, 851, 852, 933, 933, 982, 1016, 1045, 1050, 1105, 1140, 1560, 1566, 3543, 3546, 3585, 3601], "ζ = 3/8*": [-81, -39, 71, 93, 107, 110, 111, 120, 133, 137, 167, 174, 178, 190, 204, 206, 214, 219, 235, 236, 244, 259, 276, 286, 299, 302, 322, 340, 342, 350, 380, 392, 442, 444, 466, 468, 552, 554, 572, 574, 634, 641, 829, 830, 853, 853, 933, 933, 994, 1011, 1050, 1052, 1111, 1129, 1555, 1558, 3543, 3544, 3591, 3599], "ζ = 1/2": [-72, -72, 89, 89, 110, 110, 120, 120, 124, 124, 175, 175, 193, 193, 201, 201, 219, 219, 239, 239, 251, 251, 286, 286, 305, 305, 330, 330, 342, 342, 382, 382, 442, 442, 467, 467, 553, 553, 573, 573, 638, 638, 830, 830, 853, 853, 932, 932, 1004, 1004, 1052, 1052, 1119, 1119, 1554, 1554, 3543, 3543, 3596, 3596]}, "(0, ζ, 0)": {"ζ = 0": [0, 0, 0, 84, 101, 103, 110, 118, 124, 141, 162, 168, 174, 177, 179, 187, 198, 199, 224, 228, 241, 248, 255, 266, 282, 284, 321, 343, 346, 354, 356, 445, 445, 449, 462, 471, 553, 565, 567, 585, 623, 645, 830, 850, 850, 856, 929, 935, 947, 969, 1036, 1052, 1152, 1164, 1567, 1576, 3543, 3549, 3575, 3577], "ζ = 1/4*": [18, 33, 53, 80, 85, 99, 109, 124, 132, 146, 160, 162, 171, 172, 180, 186, 191, 204, 224, 235, 239, 248, 255, 266, 282, 283, 321, 343, 346, 352, 357, 445, 445, 450, 462, 470, 553, 565, 566, 586, 623, 645, 834, 849, 850, 854, 929, 935, 946, 969, 1036, 1052, 1153, 1164, 1568, 1576, 3544, 3548, 3575, 3577], "ζ = 1/2": [28, 52, 72, 77, 84, 91, 109, 130, 136, 142, 154, 155, 168, 175, 182, 182, 186, 208, 224, 235, 241, 248, 256, 266, 282, 283, 321, 342, 346, 351, 357, 445, 445, 450, 463, 470, 553, 566, 566, 586, 623, 645, 839, 849, 850, 850, 929, 936, 946, 969, 1036, 1052, 1153, 1164, 1568, 1575, 3545, 3547, 3575, 3577]}, "(0, 0, ζ)": {"ζ = 0": [0, 0, 0, 84, 102, 103, 110, 119, 124, 140, 141, 162, 170, 174, 177, 188, 197, 202, 224, 238, 241, 248, 255, 273, 282, 284, 343, 346, 346, 353, 381, 423, 445, 445, 466, 469, 560, 564, 565, 567, 642, 649, 828, 830, 850, 850, 929, 933, 939, 969, 1047, 1102, 1105, 1162, 1576, 1591, 3548, 3554, 3575, 3577], "ζ = 1/4*": [-116, -94, 66, 82, 90, 116, 116, 124, 143, 143, 147, 171, 180, 180, 190, 201, 202, 203, 213, 228, 241, 242, 251, 266, 283, 288, 339, 346, 347, 348, 380, 400, 447, 447, 473, 477, 554, 561, 567, 567, 643, 645, 829, 831, 850, 851, 935, 937, 938, 964, 1067, 1101, 1106, 1148, 1581, 1591, 3549, 3553, 3576, 3578], "ζ = 1/2": [-152, -152, 97, 97, 104, 104, 127, 127, 146, 146, 164, 164, 189, 189, 190, 190, 214, 214, 229, 229, 234, 234, 256, 256, 287, 287, 336, 336, 349, 349, 376, 376, 450, 450, 480, 480, 557, 557, 568, 568, 641, 641, 831, 831, 851, 851, 936, 936, 952, 952, 1089, 1089, 1124, 1124, 1588, 1588, 3551, 3551, 3578, 3578]}}, "density_of_states": {"bin_width_cm-1": 200, "percent_of_modes": [24, 26, 14, 3, 13, 7, 0, 3, 0, 0, 0, 0, 0, 0, 0, 0, 0, 7, 0], "percent_imaginary": 1.7}, "mean_frequency_cm-1": null, "zero_point_energy_meV_per_atom": null, "vibrational_entropy_J_per_K_mol_atoms": null, "isochoric_heat_capacity_J_per_K_mol_atoms": null}, "ground_state": {"method": "r²SCAN", "program": "our DFT code", "energy_above_hull_meV_per_atom": 0, "magnetic_order": "none"}, "notes_on_the_results": {"notes": ["There are imaginary modes at 4 of the 8 wavevectors that were calculated. The lowest calculated mode is 152i cm⁻¹ at q = (0, 1/2, 1/2). It has 47% of its kinetic energy on H and 43% on O. H moves furthest. So the crystal would distort at 0 K, unless zero-point motion prevents it. Heat can make such a structure stable, which harmonic phonons can't show.", "The sums over the modes don't count as values, since they need every mode to be real. With every imaginary mode, which is 1.7% of all, taken as a real one of the same size, the sums over the zone give a mean frequency of 685 cm⁻¹, a zero-point energy of 127.4 meV per atom, and at 298 K an entropy of 16.8 and a heat capacity of 15.6 J/(K·mol of atoms). The lowest gap in the spectrum runs from 308 to 315 cm⁻¹."]}, "run_times": {"this_property": ["Our DFT code, r²SCAN single point, 37 runs (20 atoms, 64 k-points): 20 to 30 s each on 4 vCPUs (AMD EPYC), summing to 15 min.", "Our DFT code, r²SCAN single point, 114 runs (40 atoms, 32 k-points): 10 to 23 s each on 16 vCPUs, summing to 29 min.", "Our DFT code, r²SCAN DFPT permittivity and Born charges with their ground state (20 atoms, 48 k-points, further k-points of its own for the field's response): 15 s on 16 vCPUs (AMD EPYC).", "phonopy, phonon spectrum and thermal properties from given force constants (20 atoms): 10 s on 4 vCPUs (Intel Xeon).", "phonopy, phonon density of states from given force constants (20 atoms): 3 s on 4 vCPUs (Intel Xeon).", "phonopy, phonon dispersion from given force constants (20 atoms): 1 s on 4 vCPUs (Intel Xeon).", "Together these used 8.8 vCPU-hours."]}}